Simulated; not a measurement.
{"formula": "Cu9In11Se20", "space_group": "I-4", "property": "spin–orbit splittings at the band edges", "method": {"name": "r²SCAN with spin–orbit coupling", "program": "dft", "known_error": "In our tests on 11 semiconductors with no atom heavier than tellurium, r²SCAN's split-off energies were typically 5% under the measured ones (in Carrier and Wei, arXiv:cond-mat/0403409), while its gaps are usually too narrow, and its spin splittings have had only one test against measurement (Sakano et al., arXiv:1205.3005)."}, "notes": ["The bands, and so the gap, were made self-consistent with spin–orbit coupling, with no atom moved.", "Coordinates of k are in the reciprocal axes of the conventional cell.", "The remaining notes are on the crystal's structure and ground state.", "r²SCAN+rVV10 puts Cu's and Ag's filled d levels too high, so such a compound's gap is typically 0.6 to 1.1 eV too narrow, and can close."], "structure": {"cell": {"a": 13.037, "c": 11.774}, "sites": [["Cu", "2a", 0, 0, 0], ["Cu", "8g", 0.0998, 0.292, 0.4887], ["Cu", "8g", 0.103, 0.7993, 0.2509], ["In", "2b", 0, 0, 0.5], ["In", "2c", 0, 0.5, 0.25], ["In", "2d", 0, 0.5, 0.75], ["In", "8g", 0.0946, 0.8051, 0.7496], ["In", "8g", 0.1046, 0.2933, 0.0088], ["Se", "8g", 0.0337, 0.1408, 0.1299], ["Se", "8g", 0.0456, 0.6617, 0.373], ["Se", "8g", 0.0642, 0.6625, 0.9013], ["Se", "8g", 0.0647, 0.1562, 0.6215], ["Se", "8g", 0.2437, 0.7463, 0.1307]], "relaxed_in": "r²SCAN+rVV10", "starting_structure": "a calculated one from the Materials Project"}, "values": {"r²SCAN_gap_without_the_coupling_eV": 0.16, "r²SCAN_gap_with_the_coupling_eV": 0.16, "valence_top_at": "near k = (0.04, 0, 0.79)", "conduction_bottom_at": "near k = (0.08, 0.08, 0.17)", "valence_spin_splitting_meV": 2, "conduction_spin_splitting_meV": 8}, "ground_state": {"method": "r²SCAN+rVV10", "program": "dft", "energy_above_hull_meV_per_atom": 46, "magnetic_order": "none"}, "notes_on_the_results": {"notes": ["Without the coupling, neither edge is a threefold level that lies clear of the other bands, so no split-off energy is given.", "Spins at the valence edge: the band's two branches lie 2.4 meV apart. The edge lies 0.113 Å⁻¹ from the zone-boundary point k = (1, 0, 0), where time reversal makes them meet, and 6.4 meV higher than the band there. That is more than the splitting, so the edge has been moved by something else, and no linear coefficient describes it. Close to that point the band's branches part by 2αk, with α of 0.08 eV Å across [0 0 1] and next to nothing along it, which doesn't count as the edge's.", "Spins at the conduction edge: the band's two branches lie 7.8 meV apart. The edge lies 0.106 Å⁻¹ from Γ, where time reversal makes them meet, and 18 meV lower than the band there. That is more than the splitting, so the edge has been moved by something else, and no linear coefficient describes it. Close to Γ the band's branches part by 2αk, with α of 0.09 eV Å across [0 0 1] and next to nothing along it, which doesn't count as the edge's."]}, "run_times": {"this_property": ["r²SCAN single point (40 atoms, 16 k-points): 76 s on 4 vCPUs (Intel Xeon).", "r²SCAN single point (40 atoms, 45 k-points): 47 s on 16 vCPUs (Intel Xeon).", "r²SCAN single point with band energies, 3 runs (40 atoms, 3×3×3 k-mesh): from 37 s (bands at 35 k-points) to 2.3 min (bands at 30 k-points) on 16 vCPUs, summing to 3.6 min.", "r²SCAN+SOC single point with band energies (40 atoms, 3×3×3 k-mesh, with a search for the band edges over many further k-points): 4.2 min on 16 vCPUs (AMD EPYC).", "Together these used 2.4 vCPU-hours."]}}